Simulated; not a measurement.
{"formula": "Sc4Rh2PdAu", "space_group": "R-3m", "property": "plasma frequency and Fermi velocity", "method": {"name": "r²SCAN", "program": "The DFT code and BoltzTraP2 26.3.1", "known_error": "In our tests on 28 metals, its plasma frequencies missed the measured ones by 13% in the median and were mostly too high, most of all in the magnets Fe and FeSn, at 1.7 and 2.6 times the measured."}, "notes": ["BoltzTraP2 interpolated the bands from 396 irreducible k-points. The sums over the Fermi surface are at 300 K, without spin–orbit coupling. The plasma frequency is Drude's, unscreened. All electrons are taken to have one mean free path λ, which isn't calculated. Correlations that make electrons heavier are left out."], "values": {"plasma_frequency_eV": 5.77, "rms_fermi_velocity_1e5_m_per_s": 6.3, "resistivity_times_mean_free_path_1e-16_ohm_m2": 9.56, "lowest_plasma_frequency_eV": 5.75, "highest_plasma_frequency_eV": 5.79, "resistivity_times_mean_free_path_along_best_axis_1e-16_ohm_m2": 9.51, "resistivity_times_mean_free_path_along_worst_axis_1e-16_ohm_m2": 9.67}, "structure": {"cell": {"a": 4.635, "c": 22.724}, "sites": [["Sc", "6c", 0, 0, 0.1233], ["Sc", "6c", 0, 0, 0.3736], ["Rh", "6c", 0, 0, 0.2509], ["Pd", "3a", 0, 0, 0], ["Au", "3b", 0, 0, 0.5]], "relaxed_in": "r²SCAN", "starting_structure": "a calculated one from the Alexandria database"}, "ground_state": {"method": "r²SCAN", "program": "dft", "energy_above_hull_meV_per_atom": 45, "magnetic_order": "none"}, "notes_on_the_results": {"notes": ["The plasma frequency is 5.79 eV in the ab plane and 5.75 along c, with a root mean square of 5.77. On their own k-mesh, these sums have 0.57 states per eV and atom at the Fermi level.", "The resistivity times λ is 9.51 × 10⁻¹⁶ Ω m² in the ab plane and 9.67 along c, with a harmonic mean of 9.56."]}, "run_times": {"this_property": ["r²SCAN single point with band energies, 2 runs (8 atoms, 392 k-points): 15 s (bands at 58 k-points) and 20 s (bands at 144 k-points) on 4 vCPUs (AMD EPYC).", "r²SCAN single point with band energies, 3 runs (8 atoms, 392 k-points): from 14 s to 15 s (both of those: bands at 320 k-points) on 16 vCPUs (AMD EPYC), summing to 44 s.", "BoltzTraP2, band interpolation and Boltzmann transport, 3 runs (8 atoms, 5 bands): from 6 s (58 irreducible k-points) to 9 s (396 irreducible k-points) on 4 vCPUs, summing to 24 s.", "Together these used 16 vCPU-minutes."]}}